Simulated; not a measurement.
{"formula": "CePt2", "space_group": "Fd-3m", "property": "a calculation that gave no result", "of": "relaxed structure and ground state", "method": {"name": "r²SCAN-L", "program": "VASP 6.6.1", "in_general": "The crystal is relaxed with density functional theory in VASP, a plane-wave PAW code, using r²SCAN-L, a meta-GGA functional that takes the density's Laplacian in place of the orbitals' kinetic energy, with spin. DFT starts from a learned potential's guess (PET-MAD or PET-OMat) where that lies near the starting structure, and from the starting structure too where the guess goes far. A few collinear magnetic orders are tried wherever a moment survives, and the relaxation keeps the starting symmetry unless such an order lowers it. All this is at 0 K, for perfectly ordered crystals, without zero-point energy, spin–orbit coupling, a Hubbard U or long-range dispersion forces. VASP gives the energies, forces and stresses, and our own optimiser moves the atoms and the cell, with the stress corrected for the finite cutoff. With moments it converges badly in VASP at these settings. In our tests on 16 small magnets a tenth of its runs failed, and only four crystals had a result after four or more hours on 16 CPUs. Four elements that it doesn't take here converged in it to energies that seem too low by over 0.1 eV per atom, and a compound could do the same."}, "notes": ["Its times may leave out other runs that it had begun."], "structure": {"relaxed_in": null, "starting_structure": "a calculated one from the Materials Project", "before_relaxation": {"space_group": "Fd-3m", "origin_choice": 2, "cell": {"a": 7.762}, "sites": [["Ce", "8a", 0.125, 0.125, 0.125], ["Pt", "16d", 0.5, 0.5, 0.5]]}}, "notes_on_the_results": {"notes": ["The electrons did not reach self-consistency."]}, "run_times": {"this_calculation": ["VASP, r²SCAN-L single point, 5 runs (6 atoms): from 4.8 min (6×6×6 k-mesh, light settings) to 78 min (7×7×7 k-mesh, spin-polarised) on 4 vCPUs (AMD EPYC), summing to 4.0 h.", "VASP, r²SCAN-L single point, 3 runs (12 atoms, 108 k-points, spin-polarised, light settings): 16 min to 1.8 h each on 16 vCPUs, summing to 2.7 h.", "The learned potential PET-OMat, finite-difference Hessian to precondition DFT's relaxation, 3 runs: from 8 s (6 atoms) to 11 s (12 atoms) on 4 vCPUs (AMD EPYC), summing to 29 s.", "VASP, r²SCAN-L relaxation, with its SCF unconverged, 3 runs (spin-polarised): from 36 min (6 atoms, 6×6×6 k-mesh) to 2.0 h (12 atoms, 96 k-points) on 16 vCPUs (AMD EPYC), summing to 4.3 h.", "VASP, check of an input that wasn't run, unfinished, 4 runs: 1 to 3 s each on 16 vCPUs, summing to 9 s.", "VASP, r²SCAN-L relaxation, 2 runs (6 atoms, spin-polarised): 16 min (6×6×6 k-mesh, 4 steps) and 22 min (7×7×7 k-mesh, 3 steps) on 16 vCPUs (Intel Xeon).", "VASP, r²SCAN-L single point, with its SCF unconverged, 4 runs (12 atoms, spin-polarised): from 47 min (108 k-points, light settings) to 3.6 h (245 k-points) on 16 vCPUs (AMD EPYC), summing to 9.2 h.", "Together these used 284 vCPU-hours."]}}